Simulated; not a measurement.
{"formula": "C6H8MnO4", "space_group": "C2/c", "property": "magnetic ordering temperature, exchange couplings and magnons", "method": {"name": "r²SCAN+rVV10 fit to collinear orders' energies, with a classical Monte Carlo", "program": "The DFT code and UppASD 6.0.2", "known_error": "On insulators in our tests, it came within a quarter of the measured ordering temperature for 8 of 17, and was mostly too high."}, "notes": ["The couplings are from the energies of collinear orders, with the relaxed crystal held. 10 runs were made, in cells of up to 76 atoms. The k-meshes have 12 to 24 points.", "The Curie–Weiss temperature is much rougher than an ordering temperature, and can have the wrong sign where couplings compete.", "A coupling's neighbours are the number of such pairs that an atom of its first site has, on average.", "With the same couplings, quantum spins S would have mean-field and Curie–Weiss temperatures (S + 1)/S times as large as these classical ones.", "For Cr, Mn, Fe and Ni, r²SCAN's couplings are about 1.2 to 2.2 times too strong (judging by Alaei et al., arXiv:2504.15764). Classical spins order too low, which partly hides that in the temperature.", "The remaining notes are on the crystal's structure and ground state.", "Without a U, the gap in r²SCAN+rVV10 of a compound with moments on an open d shell can be several times too narrow.", "r²SCAN+rVV10 can choose the wrong magnetic order, or give one to a crystal that really has none."], "caution": "Some of these results are doubtful; see the notes after them.", "values": {"neel_temperature_K": null, "mean_field_temperature_K": 173, "curie_weiss_temperature_K": -223, "model_keeps_the_order": true, "magnon_bandwidth_meV": 15, "fastest_magnon_speed_km_per_s": 5.3, "mean_spins_with_what_they_induce_μB": {"Mn": 5.0}, "chief_couplings": [{"pair": "Mn–Mn", "distance_Å": 2.98, "neighbours": 2, "spins": "opposed", "J_meV": -25.6}, {"pair": "Mn–Mn", "distance_Å": 4.81, "neighbours": 2, "spins": "parallel", "J_meV": -3.2}]}, "structure": {"cell": {"a": 13.629, "b": 11.492, "c": 4.813, "beta": 108.81}, "sites": [["Mn", "4e", 0, 0.0762, 0.25], ["H", "8f", 0.0836, 0.3465, 0.1452], ["H", "8f", 0.1204, 0.3968, 0.8443], ["H", "8f", 0.2029, 0.4196, 0.2097], ["H", "8f", 0.2296, 0.2041, 0.2738], ["C", "8f", 0.1271, 0.1589, 0.8539], ["C", "8f", 0.149, 0.3585, 0.0635], ["C", "8f", 0.2032, 0.2425, 0.0546], ["O", "8f", 0.0987, 0.0708, 0.9711], ["O", "8f", 0.0957, 0.1801, 0.5837]], "relaxed_in": "r²SCAN+rVV10", "starting_structure": "a measured one from the Crystallography Open Database"}, "ground_state": {"method": "r²SCAN+rVV10", "program": "dft", "energy_above_hull_meV_per_atom": 103, "magnetic_order": "antiferromagnetic"}, "notes_on_the_results": {"notes": ["They are fitted to E = −Σ J e·e over pairs of unit vectors, so a positive J favours parallel spins. There are 3 couplings, out to 7.6 Å, which take in those of longer bonds. Of the couplings, 1 is too small to tell from none, and taken as none. The fit has no separate term for one bond within that reach. The fit misses the energies by 0.08 meV per spin, where those energies span 51 meV per spin.", "All of one atom's couplings add up to: Mn +44.7 meV. In such a sum each counts as positive where it favours this order. In the model, parallel spins lie 51 meV per spin above this order, with the structure held.", "In the model this order is stable against every small turn, so no spiral, canting or other order lies lower.", "In a classical Monte Carlo (UppASD) it orders at 4.8 K, against 173 K in mean field. Its couplings of over a twentieth of the strongest join the spins only into chains. The Monte Carlo's figure then rests on what little holds the order together, and on the shape of the sample that was simulated, so it isn't given as a value. Whether and where the real crystal orders would also depend on quantum fluctuations and on the anisotropy, which is left out.", "The magnons are from linear spin-wave theory without anisotropy. The long waves' speed in the slowest direction couldn't be settled."]}, "run_times": {"this_property": ["r²SCAN+rVV10 single point, 10 runs (spin-polarised): from 9 s (38 atoms, 24 k-points) to 22 s (76 atoms, 18 k-points) on 16 vCPUs (AMD EPYC), summing to 2.6 min.", "UppASD, classical Heisenberg Monte Carlo temperature scan with the model's ground state and spin waves (2 spins and 4 couplings per cell, supercells of some thousands of spins): 45 s on 16 vCPUs (AMD EPYC).", "Together these used 54 vCPU-minutes."]}}